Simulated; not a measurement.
{"formula": "Ir", "space_group": "Fm-3m", "property": "relaxed structure and ground state", "method": {"name": "LAK", "program": "VASP 6.6.1", "in_general": "The crystal is relaxed with density functional theory in VASP, a plane-wave PAW code, using LAK, a meta-GGA functional, with spin. DFT starts from a learned potential's guess (PET-MAD or PET-OMat) where that lies near the starting structure, and from the starting structure too where the guess goes far. A few collinear magnetic orders are tried wherever a moment survives, and the relaxation keeps the starting symmetry unless such an order lowers it. All this is at 0 K, for perfectly ordered crystals, without zero-point energy, spin–orbit coupling, a Hubbard U or long-range dispersion forces. VASP gives the energies, forces and stresses, and our own optimiser moves the atoms and the cell, with the stress corrected for the finite cutoff."}, "structure": {"cell": {"a": 3.875}, "sites": [["Ir", "4a", 0, 0, 0]], "relaxed_in": "LAK", "starting_structure": "a measured one from the Crystallography Open Database", "before_relaxation": {"space_group": "Fm-3m", "cell": {"a": 3.839}, "sites": [["Ir", "4a", 0, 0, 0]]}}, "values": {"volume_Å3_per_atom": 14.55, "density_g_per_cm3": 21.94, "formation_energy_eV_per_atom": 0.0, "band_gap_eV": 0.0, "magnetic_order": "none"}, "measured": ["Measured at an unlisted temperature: a = 3.839 Å (Wyckoff, Crystal Structures, volume 1, 1963; COD 9008470). The relaxed volume is 2.8% larger."], "notes_on_the_results": {"notes": ["Relaxed Ir: space group Fm-3m, 1 atom in the primitive cell, 14.55 Å³ per atom, 21.94 g/cm³", "Neighbours: Ir has 12 Ir at 2.74 Å [cuboctahedron].", "Formation energy: 0.000 eV per atom, from fcc Ir (space group Fm-3m).", "Magnetism: no moments. No lower state came from starting with parallel or opposed spins.", "Band gap (LAK): none, so it is a metal. The density of states at the Fermi level, averaged over about 0.1 eV, is 0.88 per eV per atom."]}, "run_times": {"this_calculation": ["VASP, LAK single point, 5 runs (light settings): from 16 s (1 atom, 14×14×14 k-mesh) to 79 s (2 atoms, 1,372 k-points, spin-polarised) on 4 vCPUs (AMD EPYC), summing to 3.8 min.", "The learned potential PET-OMat, finite-difference Hessian to precondition DFT's relaxation, 2 runs (1 atom): 9 s each on 4 vCPUs (AMD EPYC).", "VASP, LAK relaxation, 2 runs (1 atom, 3 steps): 50 s (15×15×15 k-mesh) and 77 s (19×19×19 k-mesh) on 4 vCPUs (AMD EPYC).", "VASP, LAK single point with band energies (1 atom, 14×14×14 k-mesh, bands at 232 k-points): 38 s on 4 vCPUs (AMD EPYC).", "Together these used 27 vCPU-minutes."]}}